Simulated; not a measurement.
{"formula": "NiIr5", "space_group": "Amm2", "property": "orbital make-up of the electronic states", "method": {"name": "r²SCAN, with Löwdin's projections of the states", "program": "our DFT code", "known_error": "In our tests on 61 crystals, our DFT code and VASP agreed within 0.05 eV on a centre and 1 point on a share nine times in ten, but another choice of orbitals often changes a share by 10 to 60% of itself, and typically moves a centre by 0.1 eV, or by 0.3 for an early metal's d and 0.7 for a metal's p."}, "notes": ["Our DFT code projects the states on free atoms' orbitals, made orthogonal by Löwdin's method, and our own script averages over energy, so counts and shares are approximate.", "A shell's centre is the mean energy of the middle 80% of its filled states, over all its element's atoms, and its marks are the means around their 10% and 90% points. Its count includes its share of the bonds, so a formally empty shell has one too.", "Energies are from the Fermi level, and states are counted down to −12 eV. A shell may have gaps between its marks, so its centre is a mean and needn't be a level. Weight in a distant band can pull a mark far out, and the centre too.", "Densities of states are of both spins, and are converged to about 5%, except beside narrow peaks and in dips. Those at the Fermi level are averaged over about 0.1 eV, so beside a steep edge they take in its tail.", "The rest of the states lies in shells that aren't named, such as most elements' outer s, or in no orbital, as between the atoms. Most metals' empty p shells aren't projected on, so their neighbours' counts and shares take in part of that weight.", "These states are calculated without spin–orbit coupling, which would split Ir 5d.", "The remaining notes are on the crystal's structure and ground state.", "r²SCAN can give a metal moments that are too large, or that the real one lacks, and can choose the wrong order."], "values": {"filled_shells": {"Ni 3d": {"electrons_per_atom": 8.7, "centre_eV": -2.24, "lower_mark_eV": -4.5, "upper_mark_eV": -0.6}, "Ir 5d": {"electrons_per_atom": 7.9, "centre_eV": -4.07, "lower_mark_eV": -7.0, "upper_mark_eV": -0.9}}, "states_at_the_fermi_level_per_eV_per_atom": 1.02, "mean_states_per_eV_per_atom_in_ranges_from_the_fermi_level": {"−1.5 to 0 eV": 1.0, "−0.3 to 0 eV": 1.04, "0 to 0.3 eV": 1.26, "0 to 1.5 eV": 1.03}, "shares_at_the_fermi_level_percent": {"Ir 5d": 78, "Ni 3d": 17, "the rest": 5}, "states_at_the_fermi_level_per_eV_per_atom_of_its_element": {"Ni 3d": 1.02, "Ir 5d": 0.96}}, "structure": {"cell": {"a": 4.347, "b": 2.718, "c": 13.965}, "sites": [["Ni", "2a", 0, 0, 0], ["Ir", "2a", 0, 0, 0.3356], ["Ir", "2a", 0, 0, 0.6628], ["Ir", "2b", 0.5, 0, 0.1068], ["Ir", "2b", 0.5, 0, 0.4459], ["Ir", "2b", 0.5, 0, 0.7787]], "relaxed_in": "r²SCAN", "starting_structure": "a calculated one from the Alexandria database"}, "ground_state": {"method": "r²SCAN", "program": "our DFT code", "energy_above_hull_meV_per_atom": 83, "magnetic_order": "antiferromagnetic"}, "notes_on_the_results": {"notes": ["Within 1.5 eV of the Fermi level the density of states, per eV and atom and averaged over about 0.1 eV, is highest (1.48) at +0.30 eV. Within 1.5 eV of the Fermi level it is lowest (0.33) at the upper end of that range.", "The remaining notes are on the crystal's structure and ground state.", "Another structure of this formula, one from Alexandria in space group Pmmn, lies 46 meV per atom below the crystal."]}, "run_times": {"this_property": ["Our DFT code, r²SCAN single point with density of states (12 atoms, 312 k-points, 1,800-point k-mesh for the density of states, spin-polarised): 2.6 min on 16 vCPUs (AMD EPYC)."]}}